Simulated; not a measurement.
{"formula": "Bi2CuUS6", "space_group": "R3", "property": "magnetic ground state among collinear orders", "method": {"name": "r²SCAN+rVV10", "program": "dft", "known_error": "On compounds of Ce, Yb and the actinides in our tests, it told rightly whether a magnet has a net moment or is an antiferromagnet in 29 of 41, and gave moments to 30 of 43 that have no magnetic order. Its competing phases and elements may have used any of our builds. Put on one zero, their energies agreed within 0.13 meV per atom in nine of ten, but about one magnetic run in fifty ended in another state."}, "notes": ["The moments are spins alone, and a site's is that within a sphere whose radius is about 0.4 of its atom's shortest bond.", "A label such as S1 counts that element's sites, in the structure's order.", "The values with spin–orbit coupling rest on a further run, with no atom moved and the spins started along c. All the others leave it out. A small change in an actinide's spin doesn't show that the coupling matters little.", "A partly filled 5f shell has several states in r²SCAN, and a calculation can end in one that is up to 0.1 eV per atom above the lowest, with another gap and another ranking of the magnetic orders.", "The moments on uranium are the spins alone, without the orbital moment, which opposes the spin and is usually as large or larger. The real moments on uranium, and their order, may be quite different, or they may vanish.", "r²SCAN puts the filled 5f levels of uranium too high and the empty ones too low, so the real gap may be much wider than r²SCAN's.", "The ground state's two gaps alone don't show whether spin–orbit coupling has inverted the bands.", "With spin–orbit coupling a gap in r²SCAN+rVV10 is usually too narrow, unless the bands are inverted, so it needn't be nearer the real one than the gap without."], "caution": "Some of these results are doubtful; see the notes after them.", "structure": {"cell": {"a": 6.829, "c": 18.456}, "sites": [["Bi", "3a", 0, 0, 0], ["Bi", "3a", 0, 0, 0.4854], ["Cu", "3a", 0, 0, 0.2335], ["U", "3a", 0, 0, 0.8045], ["S", "9b", 0.0122, 0.3774, 0.5601], ["S", "9b", 0.039, 0.707, 0.3932]], "relaxed_in": "r²SCAN+rVV10", "starting_structure": "a calculated one from the Alexandria database"}, "values": {"magnetic_order": "ferromagnetic", "kind_of_order_is_decided_in_this_method": false, "net_moment_μB_per_formula_unit": 1.0, "magnetisation_T": 0.047, "site_moments_μB": {"Cu": -0.04, "U": 1.21, "S1": -0.04, "S2": -0.04}, "with_spin_orbit": {"sizes_of_spin_moments_μB": {"U": 1.09}, "net_spin_moment_μB_per_formula_unit": 0.93}, "without_it_on_the_same_k_points": {"sizes_of_spin_moments_μB": {"U": 1.21}, "net_spin_moment_μB_per_formula_unit": 1.0}, "list_of_orders": [{"order": "parallel spins", "energy_meV_per_magnetic_atom": 0}, {"order": "spins opposed in none of the U–U pairs at 6.83 Å and all at 7.31 Å", "energy_meV_per_magnetic_atom": 0.2}, {"order": "spins opposed in 2/3 of the U–U pairs at 6.83 Å and 2/3 at 7.31 Å", "energy_meV_per_magnetic_atom": 0.2}, {"order": "spins opposed in 2/3 of the U–U pairs at 6.83 Å and 1/3 at 7.31 Å", "energy_meV_per_magnetic_atom": 0.2}]}, "ground_state": {"method": "r²SCAN+rVV10", "program": "dft", "energy_above_hull_meV_per_atom": 83}, "notes_on_the_results": {"notes": ["By their coarse meshes of k-points, the list's energies can be several meV off.", "The lowest orders that were compared lie within 1 meV per magnetic atom of each other, so in this method the crystal would order only below about 10 K, if at all, unless other pairs of spins couple more strongly.", "The magnetic order is undecided, since the lowest states are too close to rank with confidence. One of them has opposed spins and no net moment, and the values are for another.", "This is the lowest state found from five collinear starts. The list's distances and energies, per U, are from rougher runs with fewer k-points, on the structure relaxed from parallel spins. With the full k-points, and relaxed only where that promised a gain, the best other state lies 0.2 meV per U higher. The gap depends on the order: in r²SCAN+rVV10 and on the same k-points, another state, with opposed spins and no net moment, has a gap that is 0.09 eV wider. The list leaves out the state without moments, which lies at +635."]}}